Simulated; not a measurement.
{"formula": "CeRu2SiC", "space_group": "Cmcm", "property": "relaxed structure and formation energy", "method": {"name": "r²SCAN", "program": "dft", "known_error": "On alloys and other crystals with few anions or none in our tests, it missed measured formation enthalpies by 0.05 eV per atom and volumes by 1.5% on average."}, "notes": ["A learned potential took the relaxation's first steps, and DFT finished it. No distortion of lower symmetry was looked for, except any that an order of spins or orbitals brings, so the crystal may be unstable against one.", "The hull is built from a list of measured and predicted phases of these elements, in the same method. Most of those were relaxed by a learned potential and then loosely by DFT, which in a few left the potential's cell as it was.", "In our tests the cohesive energies of 22 transition metals missed by 0.4 eV per atom on average, and a compound carries its elements' errors in proportion.", "The states at the Fermi level are averaged over about 0.1 eV.", "Our list of phases has no other structure of this formula, so none was compared.", "r²SCAN leaves the 4f electron of trivalent Ce at the Fermi level, which can make an insulator a metal. A partly filled 4f shell has several states in r²SCAN, and a calculation can end in one that is up to 0.1 eV per atom above the lowest.", "r²SCAN can give a metal moments that are too large, or that the real one lacks, and can choose the wrong order.", "The moment on Ce is the spin alone, without the orbital moment, which opposes the spin and is usually larger."], "caution": "Some of these results are doubtful; see the notes after them.", "values": {"formation_energy_eV_per_atom": -0.643, "energy_above_hull_meV_per_atom": 0, "cohesive_energy_eV_per_atom": 6.41, "band_gap_eV": 0.0, "states_at_fermi_level_per_eV_per_atom": 0.63, "unenhanced_sommerfeld_coefficient_mJ_per_K2_per_mol_of_atoms": 1.48, "density_g_per_cm3": 8.19, "volume_Å3_per_atom": 15.5, "magnetic_order": "antiferromagnetic", "kind_of_order_is_decided_in_this_method": false, "net_moment_μB_per_formula_unit": 0.0, "dimensions_of_bonding": 3, "is_polar": false, "nearest_neighbours_Å": {"Ru–C": 1.87, "Ru–Si": 2.49, "Ce–C": 2.71}, "neighbours": {"Ce": "4 C at 2.71 Å, 3 Si (1 at 3.12 and 2 at 3.14 Å), 10 Ru (4 at 3.19, 4 at 3.40 and 2 at 3.43 Å) and 2 Ce at 3.74 Å", "Ru": "1 C at 1.87 Å, 3 Si (2 at 2.49 and 1 at 2.50 Å), 3 Ru (1 at 2.74 and 2 at 2.86 Å) and 5 Ce (2 at 3.19, 2 at 3.40 and 1 at 3.43 Å)", "Si": "6 Ru (4 at 2.49 and 2 at 2.50 Å) and 3 Ce (1 at 3.12 and 2 at 3.14 Å)", "C": "2 Ru at 1.87 Å (180° apart) and 4 Ce at 2.71 Å [CRu₂Ce₄ octahedron, angles 86 to 94°]"}, "shortest_distances_of_other_pairs_Å": {"Si–Si": 3.92}, "lowest_mixture_of_other_formulas": [{"formula": "CeRu2Si2", "space_group": "I4/mmm", "share_of_atoms": 0.5, "formation_energy_eV_per_atom": -0.944, "structure_is_from": "the Materials Project"}, {"formula": "Ce2Ru6C5", "space_group": "P4/mbm", "share_of_atoms": 0.217, "formation_energy_eV_per_atom": -0.198, "structure_is_by_analogy": true}, {"formula": "CeRuC2", "space_group": "Cmcm", "share_of_atoms": 0.2, "formation_energy_eV_per_atom": -0.309, "structure_is_by_analogy": true}, {"formula": "CeRu3C", "space_group": "Pm-3m", "share_of_atoms": 0.083, "formation_energy_eV_per_atom": -0.255, "structure_is_from": "the Materials Project"}], "energy_above_that_mixture_meV_per_atom": -45}, "structure": {"cell": {"a": 3.921, "b": 11.129, "c": 7.104}, "sites": [["Ce", "4c", 0, 0.4471, 0.25], ["Ru", "8f", 0, 0.1641, 0.0575], ["Si", "4c", 0, 0.7272, 0.25], ["C", "4a", 0, 0, 0]], "relaxed_in": "r²SCAN", "before_relaxation": {"source": "a calculated one, made by putting other elements into a structure from the Materials Project or the Crystallography Open Database and relaxing it with the learned potential PET-OMat", "space_group": "Cmcm", "cell": {"a": 3.907, "b": 11.165, "c": 7.116}, "sites": [["Ce", "4c", 0, 0.4472, 0.25], ["Ru", "8f", 0, 0.1644, 0.0565], ["Si", "4c", 0, 0.7271, 0.25], ["C", "4a", 0, 0, 0]]}}, "notes_on_the_results": {"notes": ["Through its 4 C, Ce shares edges with 4 Ce, and corners with 4 Ce (Ce–C–Ce 180°). That count leaves out Ru and Si.", "The formation energy is relative to fcc Ce, hcp Ru, diamond Si and graphite.", "The relaxed crystal is itself among the listed phases, one built by analogy with a form of PrRu₂SiC.", "The magnetic order is undecided, since the lowest states are too close to rank with confidence."]}, "run_times": {"relaxation_and_ground_state": ["The learned potential PET-MAD, first guess at the structure, which DFT may not use (10 atoms): 13 s on 4 vCPUs (AMD EPYC).", "r²SCAN single point, 11 runs: from 24 s (10 atoms, 240 k-points, light settings) to 3.5 min (20 atoms, 120 k-points, spin-polarised, light settings) on 4 vCPUs, summing to 20 min.", "r²SCAN single point, 5 runs (spin-polarised): from 37 s (20 atoms, 150 k-points, light settings) to 91 s (10 atoms, 540 k-points) on 16 vCPUs (AMD EPYC), summing to 5.0 min.", "r²SCAN single point (20 atoms, 120 k-points, spin-polarised, light settings): 24 s on one H100 GPU.", "r²SCAN relaxation (10 atoms, 240 k-points, spin-polarised, 7 steps): 5.4 min on 4 vCPUs (Intel Xeon 6975P-C).", "r²SCAN single point with band energies (20 atoms, 320 k-points, bands at 217 k-points, spin-polarised): 41 s on one H100 GPU.", "Together these used 3.0 vCPU-hours and 65 s of an H100."]}}